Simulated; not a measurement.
{"material": "amorphous Ge₄₂As₂₈Se₃₀", "nominal_atomic_percent": {"As": 28.0, "Ge": 42.0, "Se": 30.0}, "how_its_cells_were_made": "A learned potential (a NEP) cooled 6 melts of about 100 atoms (starting temperature 1200 K) at 0.7 K/ps, under 0.3 GPa, and another, PET-MAD, annealed them. VASP, in r²SCAN+rVV10 without spin, then relaxed each glass's atoms and volume at 0 K. The melts were cooled under a load, which was chosen to bring six trial glasses near their measured densities. So fast a quench leaves more disorder than a real glass has, and the composition may really crystallise or unmix.", "cell": "Number 6 of 6. One cell's values scatter about the glass's.", "atoms_in_the_cell": {"As": 28, "Ge": 42, "Se": 30}, "structure": {"method": "A learned potential's quench, last relaxed in r²SCAN+rVV10 by our DFT code.", "cubic_cell_side_angstrom": 13.698, "positions_angstrom": {"As": [[1.46, 1.82, 9.38], [6.79, 11.21, 9.74], [4.09, 9.11, 8.63], [9.51, 9.44, 6.07], [5.84, 10.26, 3.45], [6.39, 11.87, 13.56], [5.52, 10.85, 7.64], [11.87, 6.54, 4.31], [11.18, 6.89, 13.07], [9.9, 10.43, 1.19], [12.55, 12.66, 9.94], [12.49, 13.51, 7.62], [10.11, 10.42, 8.25], [10.72, 8.25, 9.32], [12.7, 8.0, 2.52], [13.18, 12.14, 13.11], [5.32, 3.25, 8.85], [2.81, 9.97, 0.38], [2.32, 9.66, 7.01], [3.82, 12.4, 5.13], [12.79, 12.07, 1.81], [0.46, 3.72, 3.66], [8.76, 7.4, 3.23], [5.03, 0.89, 8.1], [3.81, 9.1, 11.95], [2.77, 12.16, 7.35], [12.7, 7.48, 8.08], [3.71, 1.04, 4.22]], "Ge": [[10.44, 8.07, 1.5], [4.93, 2.4, 11.12], [11.81, 8.83, 11.54], [12.84, 0.63, 11.82], [0.82, 2.68, 11.83], [4.16, 13.62, 2.03], [2.42, 6.09, 6.54], [5.1, 11.14, 11.55], [11.44, 0.39, 2.11], [4.68, 11.23, 1.5], [0.99, 13.46, 2.5], [1.18, 0.43, 7.13], [5.32, 6.84, 1.16], [8.05, 12.31, 3.24], [11.85, 8.3, 5.91], [0.34, 9.48, 8.64], [10.57, 4.44, 12.37], [12.48, 11.07, 7.49], [6.83, 8.47, 2.13], [4.85, 6.8, 7.74], [12.97, 6.17, 0.9], [7.71, 9.85, 0.3], [4.05, 9.19, 4.83], [9.44, 6.19, 8.27], [11.16, 2.93, 9.58], [10.25, 13.32, 10.22], [3.52, 0.69, 10.1], [2.89, 3.61, 8.46], [5.36, 4.34, 1.35], [4.64, 4.34, 12.64], [3.1, 7.8, 1.51], [5.69, 7.58, 12.55], [7.14, 9.01, 6.93], [10.59, 2.69, 5.65], [0.78, 1.31, 4.52], [6.15, 1.76, 3.86], [8.28, 4.98, 2.79], [1.72, 5.88, 0.72], [12.3, 4.05, 2.06], [0.14, 5.45, 5.42], [11.06, 10.9, 12.76], [6.84, 13.68, 9.5]], "Se": [[2.04, 11.59, 3.67], [10.48, 1.5, 11.73], [6.9, 1.12, 11.62], [6.09, 1.26, 1.51], [7.61, 0.33, 5.01], [6.67, 4.1, 4.39], [10.2, 3.52, 3.21], [1.87, 5.69, 8.93], [12.63, 2.09, 0.78], [2.31, 0.36, 0.59], [13.02, 10.22, 5.26], [5.89, 7.51, 5.5], [8.95, 0.3, 8.35], [9.24, 0.19, 1.5], [2.96, 3.7, 6.09], [9.25, 4.54, 10.17], [9.16, 11.73, 11.56], [7.88, 8.45, 12.09], [9.71, 11.61, 5.09], [2.29, 3.99, 2.13], [12.76, 4.33, 10.98], [12.51, 3.87, 6.74], [2.39, 7.78, 3.75], [7.29, 7.43, 8.76], [5.75, 5.75, 11.05], [0.43, 8.99, 11.02], [2.41, 5.28, 12.24], [11.89, 0.76, 4.5], [3.03, 12.3, 11.08], [7.78, 4.34, 0.59]]}}, "density": {"method": "The volume that VASP's r²SCAN+rVV10 gave after the learned potential's quench.", "known_error": "It was about 4% under the measured density in 32 chalcogenide glasses and films.", "g_per_cm3": 4.86}, "thermal_conductivity": {"method": "Calculated by the harmonic theory of Allen and Feldman, in r²SCAN+rVV10 without spin, by our plane-wave PAW DFT code. That relaxed the cell's atoms again at its volume, to 0.003 eV/Å, and found its force constants by perturbation theory, at 300 eV and Γ. They were interpolated to 4×4×4 wavevectors. The long-ranged forces of the Born charges are left out in this cell, and the levels there are smeared by 0.05 eV. A mode's diffusivity sums its couplings to the others by the heat flux, and we gave that sum's delta function a Gaussian's standard deviation of 0.48 meV, which is four spacings of the lower half of the modes. The modes have Bose–Einstein statistics, and the structure is frozen at every temperature. Anharmonicity, the long free paths of sound waves, any electrons' heat and a film's interfaces are left out.", "known_error": "It usually reads low, and it failed its check on changes. For about 35 chalcogenide glasses and films at room temperature, it gave a median of about 0.75 of the measured value, and 0.6 to 1.15 for eight in ten. Most bulk selenides read about 0.7, as did Ge₂Sb₂Te₅, the best-measured film, while one laboratory's films and two Te-rich glasses mostly read high. It followed the changes among bulk Ge–Ga–Se glasses, but among like tellurides it did worse than assuming none. Other temperatures are unchecked, and many such glasses soften or crystallise below 600 K.", "at_300_k_w_per_m_k": 0.21, "along_x_y_and_z_at_300_k_w_per_m_k": [0.226, 0.223, 0.18], "by_temperature_w_per_m_k": {"100 K": 0.184, "150 K": 0.198, "200 K": 0.205, "250 K": 0.208, "300 K": 0.21, "400 K": 0.212, "500 K": 0.212, "600 K": 0.213}, "notes_on_the_results": {"cautions": ["Its response to a field was very uneven, or off by over 10% by the program's estimate, so it was run again without the field."]}}, "run_times": ["r²SCAN+rVV10 relaxation, perturbation theory with a field and Allen–Feldman sums in our DFT code (100 atoms): 1,029 s on 16 vCPUs (AMD EPYC).", "r²SCAN+rVV10 relaxation, perturbation theory and Allen–Feldman sums in our DFT code (100 atoms): 808 s on 16 vCPUs (AMD EPYC)."]}